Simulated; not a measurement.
{"formula": "CsRbNpBr6", "space_group": "P-31c", "property": "relaxed structure and formation energy", "method": {"name": "r²SCAN+rVV10", "program": "dft", "known_error": "On compounds of Pa to Cm in our tests, with or without rVV10, it missed over 50 measured formation enthalpies by 0.07 to 0.08 eV per atom and 147 volumes by 2.2% on average."}, "notes": ["A learned potential took the relaxation's first steps, and DFT finished it. No distortion of lower symmetry was looked for, except any that an order of spins or orbitals brings, so the crystal may be unstable against one.", "The values with spin–orbit coupling rest on a further run, with no atom moved and the spins started along c. All the others leave it out. With Pa to Cm we haven't tested the coupling's effect on the formation energy against measurement, and it can differ much between functionals and between programs.", "The hull is built from a list of measured and predicted phases of these elements, in the same method. Most of those were relaxed by a learned potential and then loosely by DFT, which in a few left the potential's cell as it was.", "In our tests the cohesive energies of Th to Cm missed by up to 1 eV per atom.", "The formation energy is relative to bcc Cs, bcc Rb, α-Np and solid Br₂.", "Our list of phases has no other structure of this formula, so none was compared.", "A partly filled 5f shell has several states in r²SCAN, and a calculation can end in one that is up to 0.1 eV per atom above the lowest, with another gap and another ranking of the magnetic orders.", "The moments on neptunium are the spins alone, without the orbital moment, which opposes the spin and is usually as large or larger. The real moments on neptunium, and their order, may be quite different, or they may vanish.", "Neptunium has no stable isotope, so this crystal is radioactive.", "With spin–orbit coupling a gap in r²SCAN+rVV10 is usually too narrow, so it needn't be nearer the real one than the gap without.", "r²SCAN+rVV10 can choose the wrong magnetic order, or give one to a crystal that really has none."], "caution": "Some of these results are doubtful; see the notes after them.", "values": {"formation_energy_eV_per_atom": -1.833, "energy_above_hull_meV_per_atom": 74, "cohesive_energy_eV_per_atom": 3.55, "band_gap_eV": 1.65, "gap_is_direct": true, "least_direct_gap_eV": 1.65, "density_g_per_cm3": 4.17, "volume_Å3_per_atom": 41.32, "magnetic_order": "ferromagnetic", "kind_of_order_is_decided_in_this_method": false, "net_moment_μB_per_formula_unit": 3.0, "formation_energy_with_spin_orbit_eV_per_atom": -1.828, "band_gap_with_spin_orbit_eV": 1.46, "dimensions_of_bonding": 3, "is_polar": false, "nearest_neighbours_Å": {"Np–Br": 2.76, "Rb–Br": 3.42, "Cs–Br": 3.65}, "neighbours": {"Cs": "6 Br at 3.65 Å", "Rb": "6 Br at 3.42 Å", "Np": "6 Br at 2.76 Å [NpBr₆ octahedron]", "Br": "1 Np at 2.76 Å, 1 Rb at 3.42 Å and 1 Cs at 3.65 Å"}, "lowest_mixture_of_other_formulas": [{"formula": "Cs2NpBr6", "space_group": "Fm-3m", "share_of_atoms": 0.5, "formation_energy_eV_per_atom": -1.94, "structure_is_from": "the Materials Project"}, {"formula": "Rb2NpBr6", "space_group": "P4/mnc", "share_of_atoms": 0.5, "formation_energy_eV_per_atom": -1.873, "structure_is_by_analogy": true}], "energy_above_that_mixture_meV_per_atom": 74}, "structure": {"cell": {"a": 8.627, "c": 11.539}, "sites": [["Cs", "2c", "1/3", "2/3", 0.25], ["Rb", "2b", 0, 0, 0], ["Np", "2d", "2/3", "1/3", 0.25], ["Br", "12i", 0.0759, 0.3978, 0.6136]], "relaxed_in": "r²SCAN+rVV10", "before_relaxation": {"source": "a calculated one from the Alexandria database", "space_group": "P-31c", "cell": {"a": 8.651, "c": 12.868}, "sites": [["Cs", "2c", "1/3", "2/3", 0.25], ["Rb", "2b", 0, 0, 0], ["Np", "2d", "2/3", "1/3", 0.25], ["Br", "12i", 0.0748, 0.3995, 0.6253]]}}, "notes_on_the_results": {"notes": ["The magnetic order is undecided, since the lowest states are too close to rank with confidence. The spins lie 7.6 Å or more apart and hardly couple, so they would be paramagnetic at all but the lowest temperatures.", "The gap depends on the order: in r²SCAN+rVV10 and on the same k-points, another state, with opposed spins and no net moment, has a gap that is 0.11 eV wider.", "The band gap is direct, at Γ. Both edges of the gap belong to the majority spin. The conduction bands are as low at a point near k = (0.33, 0.33, 0.11), to within 0.01 eV. r²SCAN puts the filled 5f levels of neptunium too high and the empty ones too low, so the real gap may be much wider than r²SCAN's, as it was by 1.5 to 2 eV in our tests of three dioxides. Here k is in the reciprocal axes of the conventional cell."]}, "run_times": {"relaxation_and_ground_state": ["The learned potential PET-OMat, first guess at the structure, which DFT may not use (18 atoms): 8 s on 4 vCPUs (Intel Xeon).", "r²SCAN+rVV10 single point, 4 runs (18 atoms): from 41 s (12 k-points, light settings) to 3.6 min (18 k-points, spin-polarised) on 4 vCPUs (Intel Xeon), summing to 7.0 min.", "r²SCAN+rVV10 single point, 7 runs (spin-polarised, light settings): from 33 s (18 atoms, 32 k-points) to 64 s (36 atoms, 12 k-points) on 16 vCPUs (Intel Xeon), summing to 5.5 min.", "r²SCAN+rVV10 relaxation, 4 runs (18 atoms, spin-polarised): from 85 s (18 k-points, 2 steps) to 4.2 min (18 k-points, 11 steps) on 16 vCPUs (Intel Xeon), summing to 10 min.", "r²SCAN+rVV10 single point with band energies, 3 runs (18 atoms, spin-polarised): from 48 s (12 k-points, bands at 13 k-points) to 1.7 min (81 k-points, bands at 35 k-points) on 16 vCPUs, summing to 3.7 min.", "r²SCAN+rVV10+SOC single point with band energies, 2 runs (18 atoms, 12 k-points): 3.0 min (bands at 13 k-points) and 9.6 min (with a search for the band edges over many further k-points) on 16 vCPUs (Intel Xeon).", "Together these used 9.0 vCPU-hours."]}}